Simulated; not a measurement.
{"formula": "CmAsO3", "space_group": "P2_1/m", "property": "relaxed structure and formation energy", "method": {"name": "r²SCAN", "program": "dft", "known_error": "On compounds of Pa to Cm in our tests, with or without rVV10, it missed over 50 measured formation enthalpies by 0.07 to 0.08 eV per atom and 147 volumes by 2.2% on average."}, "notes": ["DFT took every step of the relaxation. No distortion of lower symmetry was looked for, except any that an order of spins or orbitals brings, so the crystal may be unstable against one.", "The values with spin–orbit coupling rest on a further run, with no atom moved and the spins started along c. All the others leave it out. With Pa to Cm we haven't tested the coupling's effect on the formation energy against measurement, and it can differ much between functionals and between programs.", "The hull is built from a list of measured and predicted phases of these elements, in the same method. Most of those were relaxed by a learned potential and then loosely by DFT, which in a few left the potential's cell as it was.", "In our tests the cohesive energies of Th to Cm missed by up to 1 eV per atom.", "The density takes Cm's mass number as 247.", "A label such as O1 counts that element's sites, in the structure's order.", "Nearly all the compounds of Cm from which the hull is built are copies of like elements' compounds, so a missing competing phase is likelier than usual.", "Curium has no stable isotope, so this crystal is radioactive.", "The gap in r²SCAN is typically 20 to 30% too narrow, by our tests.", "r²SCAN can choose the wrong magnetic order, or give one to a crystal that really has none."], "structure": {"cell": {"a": 4.369, "b": 5.249, "c": 6.045, "beta": 104.97}, "sites": [["Cm", "2e", 0.1604, 0.25, 0.2977], ["As", "2e", 0.4175, 0.25, 0.8563], ["O", "2e", 0.8282, 0.25, 0.8817], ["O", "4f", 0.3016, 0.4986, 0.6547]], "relaxed_in": "r²SCAN", "before_relaxation": {"source": "a guess, made by putting other elements into another crystal's structure, with its cell estimated from like compounds, by learned potentials and a fit to DFT's volumes", "space_group": "P2_1/m", "cell": {"a": 4.344, "b": 5.199, "c": 6.082, "beta": 105.4}, "sites": [["Cm", "2e", 0.1621, 0.25, 0.3037], ["As", "2e", 0.4184, 0.25, 0.8609], ["O", "2e", 0.8403, 0.25, 0.889], ["O", "4f", 0.3033, 0.5009, 0.6535]]}}, "values": {"formation_energy_eV_per_atom": -2.484, "energy_above_hull_meV_per_atom": 7, "cohesive_energy_eV_per_atom": 5.52, "band_gap_eV": 3.1, "gap_is_direct": false, "least_direct_gap_eV": 3.14, "density_g_per_cm3": 9.17, "volume_Å3_per_atom": 13.39, "magnetic_order": "antiferromagnetic", "kind_of_order_is_decided_in_this_method": true, "net_moment_μB_per_formula_unit": 0.0, "formation_energy_with_spin_orbit_eV_per_atom": -2.462, "band_gap_with_spin_orbit_eV": 3.06, "dimensions_of_bonding": 3, "is_polar": false, "nearest_neighbours_Å": {"As–O": 1.76, "Cm–O": 2.46}, "neighbours": {"Cm": "9 O at 2.46 to 2.85 Å and 1 As at 3.15 Å [1 more As at 3.27 Å]", "As": "3 O (1 at 1.76 and 2 at 1.77 Å) and 1 Cm at 3.15 Å", "O1": "1 As at 1.76 Å and 3 Cm (1 at 2.56 and 2 at 2.85 Å)", "O2": "1 As at 1.77 Å and 3 Cm (1 at 2.46, 1 at 2.49 and 1 at 2.65 Å)"}, "lowest_mixture_of_other_formulas": [{"formula": "CmAsO4", "space_group": "I4_1/a", "share_of_atoms": 0.72, "formation_energy_eV_per_atom": -2.488, "structure_is_by_analogy": true}, {"formula": "Cm2O3", "space_group": "Ia-3", "share_of_atoms": 0.2, "formation_energy_eV_per_atom": -3.499, "structure_is_by_analogy": true}, {"formula": "As", "share_of_atoms": 0.08}], "energy_above_that_mixture_meV_per_atom": 7}, "notes_on_the_results": {"notes": ["Through its 9 O, Cm shares edges with 8 Cm and 3 As, and corners with 2 Cm and 3 As. Through its 3 O, As shares edges with 3 Cm, and corners with 3 Cm.", "The formation energy is relative to antiferromagnetic distorted double hcp Cm, black As (not its usual form) and O₂ molecules.", "Another structure of this formula, one built by analogy with a form of GdAsO₃, in space group P2_1/c, lies 1 meV per atom above the crystal, which counts as a tie, and has nearly the same volume.", "The relaxed crystal is itself among the listed phases, one built by analogy with a form of LaAsO₃.", "The band gap is indirect, from the zone-boundary point k = (0.5, 0.5, 0) to a point near k = (0.5, 0.21, −0.5). The least direct gap lies at a point near k = (0.5, 0.21, −0.5). Here k is in the reciprocal axes of the conventional cell."]}, "run_times": {"relaxation_and_ground_state": ["r²SCAN single point, 12 runs (spin-polarised): from 32 s to 67 s (both of those: 20 atoms, 36 k-points, light settings) on 4 vCPUs (Intel Xeon), summing to 8.6 min.", "r²SCAN single point, 6 runs (spin-polarised): from 6 s (20 atoms, 36 k-points, light settings) to 38 s (10 atoms, 280 k-points) on 16 vCPUs, summing to 2.0 min.", "r²SCAN relaxation (10 atoms, 72 k-points, spin-polarised, 9 steps): 58 s on 16 vCPUs (Intel Xeon).", "r²SCAN single point with band energies, 2 runs (10 atoms, 280 k-points, spin-polarised): 49 s (bands at 40 k-points) and 75 s (bands at 128 k-points) on 16 vCPUs (Intel Xeon).", "r²SCAN single point with band energies (10 atoms, 48 k-points, bands at 13 k-points, spin-polarised): 56 s on 4 vCPUs (Intel Xeon).", "r²SCAN+SOC single point with band energies (10 atoms, 48 k-points, bands at 13 k-points): 51 s on 16 vCPUs (Intel Xeon).", "Together these used 2.2 vCPU-hours."]}}